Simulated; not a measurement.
{"formula": "Ag2InSn2", "space_group": "P-1", "property": "plasma frequency and Fermi velocity", "method": {"name": "r²SCAN", "program": "The DFT code and BoltzTraP2 26.3.1", "known_error": "In our tests on 28 metals, its plasma frequencies missed the measured ones by 13% in the median and were mostly too high, most of all in the magnets Fe and FeSn, at 1.7 and 2.6 times the measured."}, "notes": ["BoltzTraP2 interpolated the bands from 11402 irreducible k-points. The sums over the Fermi surface are at 300 K, without spin–orbit coupling. The plasma frequency is Drude's, unscreened. All electrons are taken to have one mean free path λ, which isn't calculated. Correlations that make electrons heavier are left out.", "The remaining notes are on the crystal's structure and ground state.", "r²SCAN puts grey tin, the reference for Sn, about 0.1 eV per atom too far below white tin, the metal (against the real difference in Mehl et al., arXiv:2010.07168). So a metal's formation energy can be about 0.1 eV too high for each Sn atom, as our fit to measured intermetallics also finds, with a wide scatter. That changes its energy above the hull only where elemental Sn is a competing phase."], "structure": {"cell": {"a": 4.966, "b": 7.447, "c": 7.718, "alpha": 66.83, "beta": 67.31, "gamma": 70.2}, "sites": [["Ag", "2i", 0.2458, 0.4176, 0.0756], ["Ag", "2i", 0.25, 0.0063, 0.3136], ["In", "2i", 0.3413, 0.7906, 0.6892], ["Sn", "2i", 0.171, 0.1687, 0.8986], ["Sn", "2i", 0.2474, 0.605, 0.3541]], "relaxed_in": "r²SCAN", "starting_structure": "a calculated one from the Alexandria database"}, "values": {"plasma_frequency_eV": 5.05, "rms_fermi_velocity_1e5_m_per_s": 8.76, "resistivity_times_mean_free_path_1e-16_ohm_m2": 18.3, "lowest_plasma_frequency_eV": 4.43, "highest_plasma_frequency_eV": 5.75, "resistivity_times_mean_free_path_along_best_axis_1e-16_ohm_m2": 14.6, "resistivity_times_mean_free_path_along_worst_axis_1e-16_ohm_m2": 22.6}, "ground_state": {"method": "r²SCAN", "program": "dft", "energy_above_hull_meV_per_atom": 127, "magnetic_order": "none"}, "notes_on_the_results": {"notes": ["The plasma frequency is 5.75 eV at 22° from [11−1], 4.87 at 14° from [1−11] and 4.43 at 21° from [1−1−1], with a root mean square of 5.05. On their own k-mesh, these sums have 0.30 states per eV and atom at the Fermi level.", "The resistivity times λ is 14.6 × 10⁻¹⁶ Ω m² at 23° from [11−1], 19.5 at 13° from [1−11] and 22.6 at 18° from [1−1−1], with a harmonic mean of 18.3."]}, "run_times": {"this_property": ["r²SCAN single point with band energies, 20 runs (10 atoms, 240 k-points): from 24 s (bands at 169 k-points) to 1.7 min (bands at 1,267 k-points) on 16 vCPUs (Intel Xeon), summing to 17 min.", "BoltzTraP2, band interpolation and Boltzmann transport, 3 runs (10 atoms): from 8 s (5 bands, 469 irreducible k-points) to 11 s (5 bands, 1,359 irreducible k-points) on 4 vCPUs (AMD EPYC), summing to 28 s.", "BoltzTraP2, band interpolation and Boltzmann transport, 2 runs (10 atoms, 5 bands): 31 s (3,890 irreducible k-points) and 6.0 min (11,402 irreducible k-points) on 32 vCPUs.", "Together these used 8.1 vCPU-hours."]}}